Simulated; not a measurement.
{"material": "HfNCl on BiITe", "family": "stacked monolayers of unlike semiconductors", "design": {"first": "BiITe", "second": "HfNCl"}, "what": "The band offsets of one monolayer on another. The barrier for an electron is the second sheet's conduction edge less the first's, and for a hole the first's valence edge less the second's. Where a sheet's two faces are of different elements, the one named last faces the other sheet. A polar sheet's free structure may be given either way up. No sheet's stability was tested. Structures are Cartesian, in Å.", "method": "The programs are VASP 6.6.1 (our patched build r9) and our DFT code, both without spin polarisation. Each free sheet is relaxed in r²SCAN+rVV10 in VASP, within its structure type, after a rough relaxation in PBEsol. Its band edges against the vacuum are from HSE06 in VASP, plus a shift by spin–orbit coupling. Its r²SCAN edges, which are given for comparison, are also VASP's, without the coupling. For BiITe, the spin–orbit shift is the difference between HSE06's bands with and without the coupling, in our DFT code. That sheet's bands are then interpolated onto a finer k-mesh, with the help of r²SCAN's bands with the coupling, also from our DFT code. The rise in the vacuum level across BiITe is from HSE06 in VASP, plus what the coupling adds to it in our DFT code's HSE06. For HfNCl, the spin–orbit shift is from r²SCAN in VASP. A slightly strained common cell gives the spacing, the binding and the dipole that joining makes, which is added to the offsets. The stack is relaxed in r²SCAN+rVV10 in VASP, with no dipole correction, and then in our DFT code, with a dipole correction, to forces of 0.03 eV/Å. Its binding and dipole are from single points in r²SCAN+rVV10 in our DFT code, with a dipole correction and without spin–orbit coupling. The common cell stands for a twisted or incommensurate stack, on which the spacing and binding depend. The sheets' mixing of states and screening of each other are left out, as are excitons, and an alloy is one ordered cell. The check against measurements used only VASP, with spin–orbit shifts from r²SCAN, so the steps in our DFT code are untested against measurement.", "check_against_measurements": {"summary": "No barrier for electrons was scored against a measurement in this family. Five between dichalcogenides of Mo, W or Pt were missed by 0.07 eV on average (Baranowski 2017, Li 2021, Catanzaro 2023, Zhao 2024, Zhang 2025). The one that was found for another sheet, from MoS₂ into BN, is converted from two measurements for holes that disagree (Xing 2020, Huberich 2026), and the calculation is 1.3 eV under their mean. The barrier for holes failed its check, mostly through doubtful measurements that it missed by up to 2.8 eV, as from WSe₂ into SnS₂ (Zribi 2019). It was 0.4 to 0.5 eV too small into BN from three dichalcogenides (Ulstrup 2019, Sushko 2020, Magorrian 2022), and 0.4 too large from MoSe₂ into PbI₂ (Xiao 2020). From WS₂ into GaS it is 0.97 eV, against 0.58 for stoichiometric GaS and 0.92 for a sulphur-poor film (Lu 2021). The least change below is a guess from those misses. No binding energy was checked.", "properties": {"barrier for electrons": {"bar": "unchecked", "least_change_taken_as_resolved": "0.6 eV"}}, "failed": {"barrier for holes": "an error in a change of 1.12 eV, against a bar of 0.35 and 1.07 for predicting no change, mostly through three doubtful measurements among nine"}}, "first": {"name": "BiITe", "formula": "BiTeI", "structure_type": "octahedra, like CdI₂", "edges_against_the_facing_vacuum_eV": {"r2SCAN": {"valence": -5.803, "conduction": -3.918}, "HSE06": {"valence": -5.993, "conduction": -3.869}, "HSE06_with_spin_orbit_shift": {"valence": -5.725, "conduction": -4.751}}, "edges_in_this_cell's_zone": ["0.24 Å⁻¹ from Γ", "0.07 Å⁻¹ from Γ"], "gap_eV": 0.974, "least_direct_gap_eV": 1.144, "vacuum_rise_from_far_to_facing_side_eV": -0.572, "before_relaxing": {"symbols": ["I", "Bi", "Te"], "cell": [[4.3043, 0.0, 0.0], [-2.15215, 3.727633, 0.0], [0.0, 0.0, 17.378938]], "positions": [[0.0, 2.485089, 7.0], [0.0, 0.0, 8.698362], [2.15215, 1.242544, 10.378938]]}, "relaxed": {"symbols": ["I", "Bi", "Te"], "cell": [[4.355657, 0.0, 0.0], [-2.177829, 3.77211, 0.0], [0.0, 0.0, 17.788384]], "positions": [[-0.0, 2.51474, 7.0], [-0.0, 0.0, 9.077752], [2.177829, 1.25737, 10.788384]]}}, "second": {"name": "HfNCl", "formula": "HfNCl", "structure_type": "like β-ZrNCl", "edges_against_the_facing_vacuum_eV": {"r2SCAN": {"valence": -6.909, "conduction": -4.247}, "HSE06": {"valence": -7.413, "conduction": -4.01}, "HSE06_with_spin_orbit_shift": {"valence": -7.421, "conduction": -4.048}}, "edges_in_this_cell's_zone": ["0.06 Å⁻¹ from Γ", "K"], "gap_eV": 3.373, "least_direct_gap_eV": 3.602, "vacuum_rise_from_far_to_facing_side_eV": -0.0, "before_relaxing": {"symbols": ["Cl", "Hf", "N", "N", "Hf", "Cl"], "cell": [[3.62, 0.0, 0.0], [-1.81, 3.135012, 0.0], [0.0, 0.0, 20.081532]], "positions": [[1.81, 1.045004, 7.0], [0.0, 0.0, 8.740766], [-0.0, 2.090008, 9.190766], [0.0, 0.0, 10.890766], [-0.0, 2.090008, 11.340766], [1.81, 1.045004, 13.081532]]}, "relaxed": {"symbols": ["Cl", "Hf", "N", "N", "Hf", "Cl"], "cell": [[3.563949, 0.0, 0.0], [-1.781974, 3.08647, 0.0], [0.0, 0.0, 20.210818]], "positions": [[1.781974, 1.028823, 7.0], [0.0, -0.0, 8.801975], [0.0, 2.057647, 9.250031], [0.0, -0.0, 10.960787], [0.0, 2.057647, 11.408844], [1.781974, 1.028823, 13.210818]]}}, "alignment": "type I, with both carriers lowest in BiITe", "barriers_from_first_into_second_eV": {"electron": 0.621, "hole": 1.778}, "stack": {"principal_strains": [[-0.0083, -0.0083], [0.0085, 0.0085]], "spacing_A": 3.546, "rigid_binding_meV_per_A2": 11.22, "rise_of_second_sheet_by_the_dipole_eV": -0.082, "before_relaxing": {"symbols": ["I", "Bi", "Te", "I", "Bi", "Te", "I", "Bi", "Te", "I", "Bi", "Te", "I", "Bi", "Te", "I", "Bi", "Te", "I", "Bi", "Te", "I", "Bi", "Te", "I", "Bi", "Te", "Cl", "Hf", "N", "N", "Hf", "Cl", "Cl", "Hf", "N", "N", "Hf", "Cl", "Cl", "Hf", "N", "N", "Hf", "Cl", "Cl", "Hf", "N", "N", "Hf", "Cl", "Cl", "Hf", "N", "N", "Hf", "Cl", "Cl", "Hf", "N", "N", "Hf", "Cl", "Cl", "Hf", "N", "N", "Hf", "Cl", "Cl", "Hf", "N", "N", "Hf", "Cl", "Cl", "Hf", "N", "N", "Hf", "Cl", "Cl", "Hf", "N", "N", "Hf", "Cl", "Cl", "Hf", "N", "N", "Hf", "Cl", "Cl", "Hf", "N", "N", "Hf", "Cl", "Cl", "Hf", "N", "N", "Hf", "Cl"], "cell": [[12.95894, 0.0, 0.0], [-6.479472, 11.222771, 0.0], [0.0, 0.0, 27.428202]], "positions": [[0.0, 2.493949, 7.0], [0.0, 0.0, 9.077752], [2.159824, 1.246975, 10.788384], [-2.159824, 6.234873, 7.0], [-2.159824, 3.740924, 9.077752], [0.0, 4.987898, 10.788384], [-4.319648, 9.975797, 7.0], [-4.319648, 7.481847, 9.077752], [-2.159824, 8.728822, 10.788384], [4.319647, 2.493949, 7.0], [4.319647, 0.0, 9.077752], [6.479471, 1.246975, 10.788384], [2.159823, 6.234873, 7.0], [2.159823, 3.740924, 9.077752], [4.319647, 4.987898, 10.788384], [-1e-06, 9.975797, 7.0], [-1e-06, 7.481847, 9.077752], [2.159823, 8.728822, 10.788384], [8.639293, 2.493949, 7.0], [8.639293, 0.0, 9.077752], [10.799117, 1.246975, 10.788384], [6.47947, 6.234873, 7.0], [6.47947, 3.740924, 9.077752], [8.639293, 4.987898, 10.788384], [4.319646, 9.975797, 7.0], [4.319646, 7.481847, 9.077752], [6.47947, 8.728822, 10.788384], [8.783153, 3.335397, 20.428202], [10.776836, 2.75987, 18.626227], [9.281574, 1.321053, 18.178171], [10.776836, 2.75987, 16.467415], [9.281574, 1.321053, 16.019358], [8.783153, 3.335397, 14.217384], [6.291049, 5.925267, 20.428202], [8.284732, 5.349741, 18.626227], [6.78947, 3.910923, 18.178171], [8.284732, 5.349741, 16.467415], [6.78947, 3.910923, 16.019358], [6.291049, 5.925267, 14.217384], [5.294208, 2.472107, 20.428202], [7.287891, 1.89658, 18.626227], [5.792628, 0.457763, 18.178171], [7.287891, 1.89658, 16.467415], [5.792628, 0.457763, 16.019358], [5.294208, 2.472107, 14.217384], [3.798945, 8.515137, 20.428202], [5.792628, 7.939611, 18.626227], [4.297365, 6.500793, 18.178171], [5.792628, 7.939611, 16.467415], [4.297365, 6.500793, 16.019358], [3.798945, 8.515137, 14.217384], [2.802104, 5.061977, 20.428202], [4.795786, 4.48645, 18.626227], [3.300524, 3.047633, 18.178171], [4.795786, 4.48645, 16.467415], [3.300524, 3.047633, 16.019358], [2.802104, 5.061977, 14.217384], [1.805263, 1.608817, 20.428202], [3.798945, 1.03329, 18.626227], [-4.175788, 10.817244, 18.178171], [3.798945, 1.03329, 16.467415], [-4.175788, 10.817244, 16.019358], [1.805263, 1.608817, 14.217384], [1.306841, 11.105007, 20.428202], [3.300523, 10.529481, 18.626227], [1.805261, 9.090664, 18.178171], [3.300523, 10.529481, 16.467415], [1.805261, 9.090664, 16.019358], [1.306841, 11.105007, 14.217384], [0.31, 7.651847, 20.428202], [2.303682, 7.076321, 18.626227], [0.80842, 5.637503, 18.178171], [2.303682, 7.076321, 16.467415], [0.80842, 5.637503, 16.019358], [0.31, 7.651847, 14.217384], [-0.686841, 4.198687, 20.428202], [1.306841, 3.62316, 18.626227], [-0.188421, 2.184343, 18.178171], [1.306841, 3.62316, 16.467415], [-0.188421, 2.184343, 16.019358], [-0.686841, 4.198687, 14.217384], [11.275258, 0.745526, 20.428202], [0.31, 0.17, 18.626227], [5.294206, 9.953954, 18.178171], [0.31, 0.17, 16.467415], [5.294206, 9.953954, 16.019358], [11.275258, 0.745526, 14.217384], [-2.182104, 10.241717, 20.428202], [-0.188422, 9.666191, 18.626227], [-1.683684, 8.227374, 18.178171], [-0.188422, 9.666191, 16.467415], [-1.683684, 8.227374, 16.019358], [-2.182104, 10.241717, 14.217384], [-3.178946, 6.788557, 20.428202], [-1.185263, 6.213031, 18.626227], [10.278415, 4.774213, 18.178171], [-1.185263, 6.213031, 16.467415], [10.278415, 4.774213, 16.019358], [-3.178946, 6.788557, 14.217384], [7.28789, 9.378427, 20.428202], [-3.677367, 8.802901, 18.626227], [7.786311, 7.364084, 18.178171], [-3.677367, 8.802901, 16.467415], [7.786311, 7.364084, 16.019358], [7.28789, 9.378427, 14.217384]]}, "relaxed": {"symbols": ["I", "Bi", "Te", "I", "Bi", "Te", "I", "Bi", "Te", "I", "Bi", "Te", "I", "Bi", "Te", "I", "Bi", "Te", "I", "Bi", "Te", "I", "Bi", "Te", "I", "Bi", "Te", "Cl", "Hf", "N", "N", "Hf", "Cl", "Cl", "Hf", "N", "N", "Hf", "Cl", "Cl", "Hf", "N", "N", "Hf", "Cl", "Cl", "Hf", "N", "N", "Hf", "Cl", "Cl", "Hf", "N", "N", "Hf", "Cl", "Cl", "Hf", "N", "N", "Hf", "Cl", "Cl", "Hf", "N", "N", "Hf", "Cl", "Cl", "Hf", "N", "N", "Hf", "Cl", "Cl", "Hf", "N", "N", "Hf", "Cl", "Cl", "Hf", "N", "N", "Hf", "Cl", "Cl", "Hf", "N", "N", "Hf", "Cl", "Cl", "Hf", "N", "N", "Hf", "Cl", "Cl", "Hf", "N", "N", "Hf", "Cl"], "cell": [[12.95894, 0.0, 0.0], [-6.479472, 11.222771, 0.0], [0.0, 0.0, 27.568322]], "positions": [[-0.054644, 2.479285, 7.029805], [-0.060518, -0.023571, 9.10433], [2.110857, 1.213785, 10.818578], [-2.221716, 6.230111, 7.026935], [-2.212647, 3.736166, 9.118179], [-0.035837, 4.980694, 10.835693], [-4.373552, 9.956024, 7.027833], [8.582737, 7.46151, 9.129423], [-2.210297, 8.702586, 10.851267], [4.282205, 2.472221, 7.03226], [4.274775, -0.029324, 9.112676], [6.427902, 1.21778, 10.854844], [2.102143, 6.209949, 7.021635], [2.117255, 3.72305, 9.111609], [4.272955, 4.962558, 10.855571], [-0.045675, 9.957309, 7.012661], [-0.050183, 7.468748, 9.114929], [2.100315, 8.714516, 10.853199], [8.592744, 2.480583, 7.033432], [8.580391, -0.019277, 9.116184], [10.738909, 1.240892, 10.82722], [6.422521, 6.210352, 7.041295], [6.432462, 3.719446, 9.136205], [8.590082, 4.976982, 10.862523], [4.260745, 9.944816, 7.024832], [4.259264, 7.458065, 9.124726], [6.408186, 8.707843, 10.843896], [8.798033, 3.342943, 20.558153], [10.791443, 2.765826, 18.769369], [9.296437, 1.324826, 18.328363], [10.791581, 2.763317, 16.628424], [9.299751, 1.324637, 16.185417], [8.80568, 3.326438, 14.384592], [6.309631, 5.931311, 20.556124], [8.302171, 5.355622, 18.760525], [6.806728, 3.917425, 18.321362], [8.30229, 5.354825, 16.614544], [6.806252, 3.917066, 16.177221], [6.310443, 5.935526, 14.375202], [5.31566, 2.479512, 20.558398], [7.304416, 1.902715, 18.762293], [5.811627, 0.463396, 18.325159], [7.304456, 1.90239, 16.616781], [5.809632, 0.465006, 16.180408], [5.301842, 2.485428, 14.384236], [3.815089, 8.51946, 20.559288], [5.812356, 7.944395, 18.763486], [4.315328, 6.509336, 18.323181], [5.814301, 7.945053, 16.618978], [4.315496, 6.509467, 16.178899], [3.827445, 8.521318, 14.383996], [2.821789, 5.072994, 20.559755], [4.814673, 4.495661, 18.76204], [3.319304, 3.057404, 18.330495], [4.813286, 4.496401, 16.61687], [3.315726, 3.056634, 16.188741], [2.801588, 5.067942, 14.390043], [1.826786, 1.616383, 20.564323], [3.819816, 1.041198, 18.768094], [-4.153812, 10.823033, 18.333337], [3.818725, 1.043653, 16.625854], [-4.156069, 10.82601, 16.192062], [1.814626, 1.624648, 14.416794], [1.323491, 11.109659, 20.558863], [3.316855, 10.533567, 18.766441], [1.822068, 9.096748, 18.32432], [3.31908, 10.532491, 16.622909], [1.823811, 9.097234, 16.178503], [1.333635, 11.106683, 14.380407], [0.328091, 7.660829, 20.559036], [2.321526, 7.084797, 18.76317], [0.825381, 5.647984, 18.328509], [2.321056, 7.084187, 16.617385], [0.824633, 5.644188, 16.184801], [0.322256, 7.655089, 14.377841], [-0.671161, 4.209908, 20.56229], [1.324596, 3.633335, 18.771177], [-0.171483, 2.191452, 18.337805], [1.322318, 3.633, 16.631039], [-0.170795, 2.189845, 16.198408], [-0.678853, 4.189257, 14.403472], [11.289353, 0.750172, 20.56322], [0.329337, 0.174938, 18.773462], [5.312305, 9.958168, 18.331559], [0.330683, 0.175579, 16.635063], [5.315338, 9.960917, 16.189899], [11.307913, 0.742015, 14.411232], [-2.159515, 10.246761, 20.56024], [-0.169566, 9.672439, 18.762651], [-1.66321, 8.234009, 18.324424], [-0.169591, 9.673102, 16.616007], [-1.664549, 8.233975, 16.178859], [-2.16437, 10.264968, 14.387485], [-3.160546, 6.795408, 20.558072], [-1.168164, 6.220931, 18.764462], [-2.663798, 4.780823, 18.326443], [-1.169462, 6.219491, 16.619464], [-2.662556, 4.77765, 16.183319], [-3.158782, 6.795607, 14.37964], [7.30752, 9.380617, 20.561043], [-3.656018, 8.807798, 18.765047], [7.807026, 7.369515, 18.323558], [-3.655289, 8.809535, 16.620946], [7.80733, 7.371261, 16.1798], [7.320718, 9.400305, 14.399734]]}}, "run_times": ["HSE06 bands of a free sheet in our DFT code, on 12×12 k-points (3 atoms): 35 s on 16 vCPUs (Intel Xeon).", "HSE06 bands of a free sheet with spin–orbit coupling in our DFT code, on 12×12 k-points (3 atoms): 598 s on 16 vCPUs (Intel Xeon).", "r²SCAN bands of a free sheet with spin–orbit coupling in our DFT code, on 24×24 k-points (3 atoms): 79 s on 16 vCPUs (Intel Xeon).", "relaxation in r²SCAN+rVV10, in our DFT code (105 atoms): 144 s on 16 vCPUs (AMD EPYC).", "single point in r²SCAN+rVV10, in our DFT code, 2 runs (78 to 105 atoms): 40 to 172 s each on 16 vCPUs (AMD EPYC, Intel Xeon).", "single point in r²SCAN+rVV10, in our DFT code (27 atoms): 71 s on 8 vCPUs (Intel Xeon)."]}